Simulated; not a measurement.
{"formula": "LiAu3Sn4", "space_group": "P6_3mc", "property": "relaxed structure and formation energy", "method": {"name": "r²SCAN", "program": "our DFT code", "known_error": "On alloys and other crystals with few anions or none in our tests, it missed measured formation enthalpies by 0.05 eV per atom and volumes by 1.5% on average. Its competing phases and elements may have used any of our builds. Put on one zero, their energies agreed within 0.13 meV per atom in nine of ten, but about one magnetic run in fifty ended in another state."}, "notes": ["A learned potential took the relaxation's first steps, and DFT finished it. No distortion of lower symmetry was looked for, except any that an order of spins or orbitals brings, so the crystal may be unstable against one.", "The values with spin–orbit coupling rest on a further run, with no atom moved. All the others leave it out. In our tests on six compounds, our DFT code and VASP differed by 0.01 eV per atom on average in the coupling's effect on the formation energy.", "The hull is built from a list of measured and predicted phases of these elements, in the same method. Most of those were relaxed by a learned potential and then loosely by DFT, which in a few left the potential's cell as it was.", "In our tests the cohesive energies of 22 transition metals missed by 0.4 eV per atom on average, and a compound carries its elements' errors in proportion.", "The states at the Fermi level are averaged over about 0.1 eV.", "A label such as Au1 counts that element's sites, in the structure's order.", "The formation energy is relative to bcc Li, fcc Au and grey Sn.", "Our list of phases has no other structure of this formula, so none was compared.", "r²SCAN puts grey tin, the reference for Sn, about 0.1 eV per atom too far below white tin, the metal (against the real difference in Mehl et al., arXiv:2010.07168). So a metal's formation energy can be about 0.1 eV too high for each Sn atom, as our fit to measured intermetallics also finds, with a wide scatter. That changes its energy above the hull only where elemental Sn is a competing phase."], "values": {"formation_energy_eV_per_atom": -0.254, "energy_above_hull_meV_per_atom": 0, "cohesive_energy_eV_per_atom": 3.36, "band_gap_eV": 0.0, "states_at_fermi_level_per_eV_per_atom": 0.27, "unenhanced_sommerfeld_coefficient_mJ_per_K2_per_mol_of_atoms": 0.65, "density_g_per_cm3": 9.71, "volume_Å3_per_atom": 22.92, "magnetic_order": "none", "formation_energy_with_spin_orbit_eV_per_atom": -0.267, "band_gap_with_spin_orbit_eV": 0.0, "states_at_fermi_level_with_spin_orbit_per_eV_per_atom": 0.28, "dimensions_of_bonding": 3, "is_polar": true, "nearest_neighbours_Å": {"Au–Sn": 2.71, "Li–Au": 2.73}, "neighbours": {"Li": "4 Au (1 at 2.73 and 3 at 2.80 Å) and 6 Sn (3 at 3.12 and 3 at 3.18 Å)", "Au1": "5 Sn (1 at 2.71, 3 at 2.73 and 1 at 2.79 Å) and 3 Li at 2.80 Å", "Au2": "7 Sn (3 at 2.77, 1 at 2.92 and 3 at 3.07 Å) and 1 Au at 2.90 Å", "Au3": "1 Li at 2.73 Å, 6 Sn (3 at 2.80 and 3 at 2.91 Å) and 1 Au at 2.90 Å", "Sn1": "4 Au (3 at 2.77 and 1 at 2.79 Å) and 6 Sn (3 at 3.28 and 3 at 3.64 Å)", "Sn2 and Sn4": "4 Au at 2.71 to 2.92 Å, 3 Li at 3.12 to 3.18 Å and 3 Sn at 3.28 to 3.48 Å", "Sn3": "6 Au (3 at 2.91 and 3 at 3.07 Å) and 6 Sn (3 at 3.48 and 3 at 3.64 Å)"}, "lowest_mixture_of_other_formulas": [{"formula": "AuSn", "space_group": "P6_3/mmc", "share_of_atoms": 0.375, "formation_energy_eV_per_atom": -0.13, "structure_is_from": "the Materials Project"}, {"formula": "Au2Sn3", "space_group": "Pnma", "share_of_atoms": 0.312, "formation_energy_eV_per_atom": -0.115, "structure_is_from": "our own calculations"}, {"formula": "Li2AuSn2", "space_group": "I4_1/amd", "share_of_atoms": 0.312, "formation_energy_eV_per_atom": -0.47, "structure_is_from": "the Materials Project"}], "energy_above_that_mixture_meV_per_atom": -22}, "measured": ["Measured at an unlisted temperature: a = 4.483 Å and c = 20.557 Å (Hoffmann et al., Journal of Materials Chemistry, 2002; COD 7209416). The relaxed volume is 2.5% larger. In the measured cell, the relaxed fractional coordinates put every atom within 0.04 Å of its measured place.", "Measured: volume 22.36 Å³/atom (diffraction)."], "structure": {"cell": {"a": 4.521, "c": 20.718}, "sites": [["Li", "2b", "1/3", "2/3", 0], ["Au", "2a", 0, 0, 0.0485], ["Au", "2b", "1/3", "2/3", 0.7283], ["Au", "2b", "1/3", "2/3", 0.8681], ["Sn", "2a", 0, 0, 0.1833], ["Sn", "2a", 0, 0, 0.4176], ["Sn", "2b", "1/3", "2/3", 0.3061], ["Sn", "2b", "1/3", "2/3", 0.5873]], "relaxed_in": "r²SCAN", "before_relaxation": {"source": "a measured one from the Crystallography Open Database", "space_group": "P6_3mc", "cell": {"a": 4.483, "c": 20.557}, "sites": [["Li", "2b", "1/3", "2/3", 0], ["Au", "2a", 0, 0, 0.0463], ["Au", "2b", "1/3", "2/3", 0.7267], ["Au", "2b", "1/3", "2/3", 0.8652], ["Sn", "2a", 0, 0, 0.1816], ["Sn", "2a", 0, 0, 0.4152], ["Sn", "2b", "1/3", "2/3", 0.3028], ["Sn", "2b", "1/3", "2/3", 0.5859]]}}, "notes_on_the_results": {"notes": ["The relaxed crystal is itself among the listed phases, one from the Materials Project, and the Materials Project or the COD lists a sample in its space group.", "No lower state came from starting with parallel spins."]}, "run_times": {"relaxation_and_ground_state": ["Our DFT code, r²SCAN single point, 4 runs (16 atoms): from 26 s (128 k-points, light settings) to 43 s (128 k-points, spin-polarised, light settings) on 4 vCPUs (AMD EPYC), summing to 2.4 min.", "Our DFT code, r²SCAN single point (16 atoms, 363 k-points): 14 s on 16 vCPUs (AMD EPYC).", "Our DFT code, r²SCAN relaxation, 2 runs (16 atoms): 17 s (128 k-points, 7 steps) and 21 s (363 k-points, 4 steps) on 16 vCPUs (AMD EPYC).", "Our DFT code, r²SCAN single point with band energies (16 atoms, 162 k-points, bands at 90 k-points): 27 s on 16 vCPUs (AMD EPYC).", "Our DFT code, r²SCAN single point with density of states (16 atoms, 98 k-points, 784-point k-mesh for the density of states): 18 s on 16 vCPUs (AMD EPYC).", "Our DFT code, r²SCAN+SOC single point with density of states (16 atoms, 98 k-points, 784-point k-mesh for the density of states): 69 s on 16 vCPUs (AMD EPYC).", "Together these used 54 vCPU-minutes."]}}